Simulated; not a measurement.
{"formula": "C16H21AlClN", "space_group": "P-1", "property": "orbital make-up of the electronic states", "method": {"name": "r²SCAN+rVV10, with Löwdin's projections of the states", "program": "our DFT code", "known_error": "In our tests on 61 crystals, our DFT code and VASP agreed within 0.05 eV on a centre and 1 point on a share nine times in ten, but another choice of orbitals often changes a share by 10 to 60% of itself, and typically moves a centre by 0.1 eV, or by 0.3 for an early metal's d and 0.7 for a metal's p."}, "notes": ["Our DFT code projects the states on free atoms' orbitals, made orthogonal by Löwdin's method, and our own script averages over energy, so counts and shares are approximate.", "A shell's centre is the mean energy of the middle 80% of its filled states, over all its element's atoms, and its marks are the means around their 10% and 90% points. Its count includes its share of the bonds, so a formally empty shell has one too.", "Energies are from the valence-band top, and states are counted down to −12 eV. A shell may have gaps between its marks, so its centre is a mean and needn't be a level. Weight in a distant band can pull a mark far out, and the centre too.", "The shares of the highest filled and the lowest empty state are means over any states that are degenerate with them. Those within 0.3 eV can differ, since a flatter band nearby can outweigh that state.", "The rest of the states lies in shells that aren't named, such as most elements' outer s, or in no orbital, as between the atoms.", "The remaining notes are on the crystal's structure and ground state.", "In a crystal of molecules, the gap in r²SCAN+rVV10 was typically 35 to 45% narrower than by G₀W₀ in our tests."], "caution": "Some of these results are doubtful; see the notes after them.", "structure": {"cell": {"a": 9.607, "b": 9.367, "c": 9.821, "alpha": 92.72, "beta": 113.38, "gamma": 108.58}, "sites": [["N", "2i", 0.2238, 0.2819, 0.3772], ["H", "2i", 0.0108, 0.1877, 0.1701], ["H", "2i", 0.051, 0.3839, 0.9447], ["H", "2i", 0.0352, 0.0649, 0.3008], ["H", "2i", 0.093, 0.2826, 0.505], ["H", "2i", 0.1668, 0.5454, 0.2394], ["H", "2i", 0.1217, 0.8653, 0.2514], ["H", "2i", 0.1734, 0.7307, 0.6095], ["H", "2i", 0.17, -0.0399, 0.5182], ["H", "2i", 0.2401, 0.4613, 0.5238], ["H", "2i", 0.2437, 0.2741, 0.0765], ["H", "2i", 0.1855, 0.1046, 0.6514], ["H", "2i", 0.2492, 0.752, 0.1221], ["H", "2i", 0.2865, 0.3606, 0.3327], ["H", "2i", 0.3303, 0.4826, 0.9586], ["H", "2i", 0.333, 0.0193, 0.6996], ["H", "2i", 0.3689, 0.1613, 0.9468], ["H", "2i", 0.371, 0.8987, 0.9695], ["H", "2i", 0.3895, 0.6561, 0.7903], ["H", "2i", 0.3433, 0.8021, 0.4359], ["H", "2i", 0.415, 0.7039, 0.5809], ["H", "2i", 0.4987, 0.9062, 0.6153], ["Al", "2i", 0.3895, 0.2197, 0.5397], ["C", "2i", 0.0115, 0.4026, 0.3279], ["C", "2i", 0.0446, 0.5007, 0.2328], ["C", "2i", 0.0781, 0.4588, 0.8705], ["C", "2i", 0.0996, 0.1481, 0.2515], ["C", "2i", 0.1432, 0.3596, 0.4421], ["C", "2i", 0.1458, 0.6538, 0.6823], ["C", "2i", 0.1758, 0.0777, 0.1741], ["C", "2i", 0.1767, 0.9304, 0.1853], ["C", "2i", 0.2345, 0.5141, 0.8785], ["C", "2i", 0.2454, 0.1598, 0.0874], ["C", "2i", 0.2478, 0.8665, 0.1127], ["C", "2i", 0.268, 0.6121, 0.7844], ["C", "2i", 0.2562, 0.061, 0.6079], ["C", "2i", 0.3163, 0.0966, 0.0147], ["C", "2i", 0.318, 0.9497, 0.0277], ["C", "2i", 0.4531, 0.8023, 0.5307], ["Cl", "2i", 0.4777, 0.5665, 0.2834]], "relaxed_in": "r²SCAN+rVV10", "starting_structure": "a measured one from the Crystallography Open Database"}, "values": {"filled_shells": {"N 2p": {"electrons_per_atom": 3.7, "centre_eV": -5.41, "lower_mark_eV": -9.2, "upper_mark_eV": -1.6}, "H 1s": {"electrons_per_atom": 0.7, "centre_eV": -5.28, "lower_mark_eV": -10.7, "upper_mark_eV": -2.5}, "Al 3p": {"electrons_per_atom": 1.1, "centre_eV": -3.21, "lower_mark_eV": -11.0, "upper_mark_eV": -0.1}, "C 2p": {"electrons_per_atom": 3.0, "centre_eV": -3.92, "lower_mark_eV": -8.4, "upper_mark_eV": -0.6}, "Cl 3p": {"electrons_per_atom": 5.6, "centre_eV": -1.97, "lower_mark_eV": -3.8, "upper_mark_eV": -1.1}}, "shares_within_0.3_eV_of_the_valence_band_top_percent": {"C 2p": 77, "Al 3p": 8, "Cl 3p": 6, "H 1s": 5, "N 2p": 1, "the rest": 3}, "shares_within_0.3_eV_of_the_conduction_band_bottom_percent": {"C 2p": 88, "H 1s": 2, "N 2p": 1, "Al 3p": 1, "the rest": 8}, "shares_of_the_highest_filled_state_percent": {"C 2p": 82, "Al 3p": 6, "Cl 3p": 4, "H 1s": 4, "N 2p": 1, "the rest": 3}, "shares_of_the_lowest_empty_state_percent": {"C 2p": 87, "H 1s": 2, "Al 3p": 1, "N 2p": 1, "the rest": 9}}, "ground_state": {"method": "r²SCAN+rVV10", "program": "our DFT code", "energy_above_hull_meV_per_atom": 152, "magnetic_order": "none"}, "notes_on_the_results": {"notes": ["What a shell has below the lowest energy that is counted, as in the 2s bands of N, O and F, is left out, so its count can be short. That limit may run through a band here, so the marks and centres of H 1s and Al 3p may depend on it.", "The remaining notes are on the crystal's structure and ground state.", "Its volume ends 8% smaller than in the measured structure from which it began. The calculation leaves out thermal and zero-point expansion."]}, "run_times": {"this_property": ["Our DFT code, r²SCAN+rVV10 single point with density of states (80 atoms, 3×3×3 k-mesh, 7×7×7 k-mesh for the density of states): 2.8 min on 16 vCPUs (AMD EPYC)."]}}